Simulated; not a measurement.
{"formula": "C16H8F4I2N4", "space_group": "P-1", "property": "band gap under pressure", "method": {"name": "r²SCAN+rVV10, from cells of slightly less and more volume with the shape and atoms relaxed, at 0 K", "program": "dft", "known_error": "In our tests of r²SCAN on nine mostly stiff crystals without moments, the gap's dE/d ln V was on average 1.0 eV from the measured one and its dE/dP 7 meV per GPa, though a soft crystal's error per GPa can be many times that."}, "notes": ["Its molecules, chains or layers are only weakly bound to one another, so the modulus, and any slope per GPa, is rough.", "The slopes leave out spin–orbit coupling, which can change them."], "caution": "The crystal's structure or ground state is in some doubt; see the notes after the results.", "values": {"gap_slope_with_pressure_meV_per_GPa": -138, "gap_slope_with_log_volume_eV": 1.65, "least_direct_gap_slope_with_log_volume_eV": 1.64, "hydrostatic_bulk_modulus_GPa": 12.0}, "structure": {"cell": {"a": 6.216, "b": 8.008, "c": 8.88, "alpha": 84.27, "beta": 71.47, "gamma": 80.02}, "sites": [["C", "2i", 0.0181, 0.2102, 0.2259], ["C", "2i", 0.0991, 0.5933, 0.3658], ["C", "2i", 0.1114, 0.3254, 0.1042], ["C", "2i", 0.1368, 0.3723, 0.5656], ["C", "2i", 0.168, 0.0865, 0.2779], ["C", "2i", 0.2337, 0.4683, 0.4296], ["C", "2i", 0.3496, 0.3119, 0.0391], ["C", "2i", 0.4837, 0.184, 0.0995], ["H", "2i", 0.1038, -0.0072, 0.3712], ["H", "2i", 0.1662, 0.7815, 0.7218], ["H", "2i", 0.3304, 0.8316, 0.9479], ["H", "2i", 0.425, 0.3982, 0.9431], ["N", "2i", 0.0464, 0.5524, 0.9474], ["N", "2i", 0.3956, 0.0734, 0.2169], ["I", "2i", 0.3379, 0.1789, 0.6617], ["F", "2i", 0.2016, 0.68, 0.2324], ["F", "2i", 0.4599, 0.4393, 0.3552]], "relaxed_in": "r²SCAN+rVV10", "starting_structure": "a measured one from the Crystallography Open Database"}, "ground_state": {"method": "r²SCAN+rVV10", "program": "dft", "energy_above_hull_meV_per_atom": 399, "band_gap_eV": 1.54, "band_gap_with_spin_orbit_eV": 1.5, "magnetic_order": "none"}, "notes_on_the_results": {"notes": ["With 2% less and more volume (steps of 0.02 in ln V), and the shape and atoms relaxed, the pressure changes by +0.26 and −0.22 GPa, which is a bulk modulus of 12.0 GPa. Each 1% of volume changes a by 0.28%, b by 0.32% and c by 0.46%, and the angles too.", "The r²SCAN+rVV10 gap changes by −34 meV when squeezed and by +32 meV when stretched, so dE/d ln V is 1.65 eV and dE/dP is −138.1 meV per GPa.", "The least direct gap changes by −34 meV when squeezed and by +32 meV when stretched, so its dE/d ln V is 1.64 eV and its dE/dP is −137.2 meV per GPa.", "The remaining notes are on the crystal's structure and ground state.", "Its volume ends 10% smaller than in the measured structure from which it began. The calculation leaves out thermal and zero-point expansion.", "In our tests on crystals of molecules, so narrow a gap in r²SCAN+rVV10 was typically 25 to 40% narrower than HSE06's, which may itself be too narrow."]}, "run_times": {"this_property": ["r²SCAN+rVV10 relaxation in a fixed cell, 11 runs (34 atoms, 96 k-points): from 19 s (5 steps) to 2.3 min (10 steps) on 16 vCPUs, summing to 14 min.", "r²SCAN+rVV10 single point with band energies, 3 runs (34 atoms, bands at 77 k-points): from 22 s (30 k-points) to 30 s (32 k-points) on 16 vCPUs (Intel Xeon), summing to 79 s.", "Together these used 4.0 vCPU-hours."]}}